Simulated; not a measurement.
{"formula": "LaMg3Zn3", "space_group": "P6_3/m", "property": "electric field gradients and quadrupole couplings", "method": {"name": "r²SCAN", "program": "dft", "known_error": "In our tests on 74 crystals, 83 quadrupole couplings of various elements lay typically 10% from the measured ones, and within 25% four times in five, though small ones can be far off."}, "notes": ["The gradients are for atoms at rest. Vzz is the tensor's principal value of largest size. A coupling is the size of eQVzz/h, for the isotope's tabulated quadrupole moment Q (Stone, IAEA, INDC(NDS)-0833, 2021)."], "caution": "Some of these results are doubtful; see the notes after them.", "values": {"sites": {"La": {"Vzz_1e21_V_per_m2": -7.32, "asymmetry": 0.0, "Vzz_axis": "along c", "isotope": "139La", "quadrupole_coupling_size_MHz": 36.5, "highest_NQR_line_MHz": 7.81}, "Mg": {"Vzz_1e21_V_per_m2": -0.58, "asymmetry": 0.56, "isotope": "25Mg", "quadrupole_coupling_size_MHz": 2.8, "highest_NQR_line_MHz": 0.795}, "Zn": {"Vzz_1e21_V_per_m2": 4.63, "asymmetry": 0.24, "isotope": "67Zn", "quadrupole_coupling_size_MHz": 13.7, "highest_NQR_line_MHz": 4.06}}}, "structure": {"cell": {"a": 8.649, "c": 4.658}, "sites": [["La", "2c", "1/3", "2/3", 0.25], ["Mg", "6h", 0.2592, 0.0322, 0.25], ["Zn", "6h", 0.4673, 0.3973, 0.25]], "relaxed_in": "r²SCAN", "starting_structure": "a calculated one from the Alexandria database"}, "ground_state": {"method": "r²SCAN", "program": "dft", "energy_above_hull_meV_per_atom": 94, "magnetic_order": "none"}, "notes_on_the_results": {"notes": ["At Mg and Zn, a coarser mesh of k-points may change the gradient by up to a quarter, or by 0.04 × 10²¹ V/m² where it is small."]}, "run_times": {"this_property": ["r²SCAN single point with electric field gradients, 2 runs (14 atoms): 12 s (396 k-points) and 19 s (896 k-points) on 16 vCPUs (Intel Xeon)."]}}